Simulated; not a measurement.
{"formula": "FeSi", "space_group": "C2/m", "property": "altermagnetism and spin splitting", "method": {"name": "r²SCAN", "program": "dft", "known_error": "Its classing of a given order agreed with a second analysis for all 137 antiferromagnets in our tests, so it is as sure as the calculated order and structure."}, "notes": ["The remaining notes are on the crystal's structure and ground state.", "r²SCAN puts the magnetic metals Cr, Fe and Co too low in energy beside many of their compounds, so one that has been made can seem unstable, most of all where that element is among its competing phases.", "r²SCAN can give a metal moments that are too large, or that the real one lacks, and can choose the wrong order."], "values": {"is_altermagnet": false, "largest_spin_moment_within_a_sphere_μB": 1.65}, "structure": {"cell": {"a": 8.219, "b": 2.847, "c": 3.935, "beta": 106.38}, "sites": [["Fe", "4i", 0.1205, 0, 0.3192], ["Si", "4i", 0.38, 0, 0.1722]], "relaxed_in": "r²SCAN", "starting_structure": "a calculated one from the Alexandria database"}, "ground_state": {"method": "r²SCAN", "program": "dft", "energy_above_hull_meV_per_atom": 89, "magnetic_order": "antiferromagnetic"}, "notes_on_the_results": {"notes": ["In the calculated order, spins are parallel out to 2.62 Å, and opposed in all of the Fe–Fe pairs at 2.73 Å and in none at 2.75 Å. The real crystal's pattern can be another.", "It isn't an altermagnet, since a translation takes one spin's atoms to the other's, which makes the two spins' bands the same at every k-point. None of the orders that were searched is one.", "The remaining notes are on the crystal's structure and ground state.", "The crystal lies 89 meV per atom above another structure of this formula, one from the Materials Project in space group P2_13."]}}